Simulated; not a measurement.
{"formula": "RbBi2Br7", "space_group": "P-1", "property": "orbital make-up of the electronic states", "method": {"name": "r²SCAN+rVV10, with Löwdin's projections of the states", "program": "our DFT code", "known_error": "In our tests on 61 crystals, our DFT code and VASP agreed within 0.05 eV on a centre and 1 point on a share nine times in ten, but another choice of orbitals often changes a share by 10 to 60% of itself, and typically moves a centre by 0.1 eV, or by 0.3 for an early metal's d and 0.7 for a metal's p."}, "notes": ["Our DFT code projects the states on free atoms' orbitals, made orthogonal by Löwdin's method, and our own script averages over energy, so counts and shares are approximate.", "A shell's centre is the mean energy of the middle 80% of its filled states, over all its element's atoms, and its marks are the means around their 10% and 90% points. Its count includes its share of the bonds, so a formally empty shell has one too.", "Energies are from the valence-band top, and states are counted down to −17 eV. A shell may have gaps between its marks, so its centre is a mean and needn't be a level. Weight in a distant band can pull a mark far out, and the centre too.", "The shares of the highest filled and the lowest empty state are means over any states that are degenerate with them. Those within 0.3 eV can differ, since a flatter band nearby can outweigh that state.", "The rest of the states lies in shells that aren't named, such as most elements' outer s, or in no orbital, as between the atoms. Most metals' empty p shells aren't projected on, so their neighbours' counts and shares take in part of that weight.", "These states are calculated without spin–orbit coupling, which would split Bi 6p, Br 4p and Rb 4p.", "The remaining notes are on the crystal's structure and ground state.", "Without spin–orbit coupling, the gap in r²SCAN+rVV10 of a compound of Pb, Bi or Po can be far wider than the real one, as it is in PbTe and Bi₂Te₃.", "With spin–orbit coupling a gap in r²SCAN+rVV10 is usually too narrow, so it needn't be nearer the real one than the gap without."], "values": {"filled_shells": {"Rb 4p": {"electrons_per_atom": 6.0, "centre_eV": -9.49, "lower_mark_eV": -9.5, "upper_mark_eV": -9.4}, "Bi 6s": {"electrons_per_atom": 2.0, "centre_eV": -9.39, "lower_mark_eV": -12.9, "upper_mark_eV": -3.0}, "Bi 6p": {"electrons_per_atom": 2.0, "centre_eV": null, "lower_mark_eV": null, "upper_mark_eV": -2.0}, "Br 4p": {"electrons_per_atom": 5.4, "centre_eV": -1.44, "lower_mark_eV": -3.2, "upper_mark_eV": -0.3}}, "shares_within_0.3_eV_of_the_valence_band_top_percent": {"Br 4p": 91, "Bi 6s": 7, "Bi 6p": 1, "the rest": 1}, "shares_within_0.3_eV_of_the_conduction_band_bottom_percent": {"Bi 6p": 66, "Br 4p": 25, "the rest": 9}, "shares_of_the_highest_filled_state_percent": {"Br 4p": 94, "Bi 6s": 4, "Bi 6p": 1, "the rest": 1}, "shares_of_the_lowest_empty_state_percent": {"Bi 6p": 67, "Br 4p": 23, "the rest": 10}}, "structure": {"cell": {"a": 7.459, "b": 9.521, "c": 10.451, "alpha": 75.66, "beta": 84.46, "gamma": 76.63}, "sites": [["Rb", "2i", 0.1072, 0.1397, 0.1963], ["Bi", "2i", 0.1897, 0.292, 0.5663], ["Bi", "2i", 0.3715, 0.643, 0.1224], ["Br", "2i", -0.0057, 0.7809, 0.1599], ["Br", "2i", 0.135, 0.6244, 0.5713], ["Br", "2i", 0.2263, 0.0092, 0.5561], ["Br", "2i", 0.2481, 0.4881, 0.947], ["Br", "2i", 0.382, 0.876, 0.9208], ["Br", "2i", 0.3872, 0.3417, 0.328], ["Br", "2i", 0.4541, 0.7987, 0.2986]], "relaxed_in": "r²SCAN+rVV10", "starting_structure": "a calculated one from the Materials Project"}, "ground_state": {"method": "r²SCAN+rVV10", "program": "our DFT code", "energy_above_hull_meV_per_atom": 6, "magnetic_order": "none"}, "notes_on_the_results": {"notes": ["Part of Bi 6p lies far down, among the s bands, which pull its lower mark down to −12.4 eV, and can pull its centre too, which comes out at −3.84 eV, so neither is given as a value.", "The highest energy at which Rb 4p holds most of the states is −9.38 eV, with no empty range between that and the next filled states."]}, "run_times": {"this_property": ["Our DFT code, r²SCAN+rVV10 single point with density of states (20 atoms, 36 k-points, 288-point k-mesh for the density of states): 71 s on 16 vCPUs (AMD EPYC)."]}}